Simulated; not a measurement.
{"formula": "La2SeF4", "space_group": "R-3m", "property": "band gap under pressure", "method": {"name": "r²SCAN, from cells of slightly less and more volume with the shape and atoms relaxed, at 0 K", "program": "dft", "known_error": "In our tests of r²SCAN on nine mostly stiff crystals without moments, the gap's dE/d ln V was on average 1.0 eV from the measured one and its dE/dP 7 meV per GPa, though a soft crystal's error per GPa can be many times that."}, "notes": ["The remaining notes are on the crystal's structure and ground state.", "The gap of a halide in r²SCAN is typically 25 to 35% too narrow, by our tests."], "values": {"gap_slope_with_pressure_meV_per_GPa": 48.5, "gap_slope_with_log_volume_eV": -4.75, "least_direct_gap_slope_with_log_volume_eV": -4.75, "hydrostatic_bulk_modulus_GPa": 97.9}, "structure": {"cell": {"a": 4.186, "c": 23.311}, "sites": [["La", "6c", 0, 0, 0.2429], ["Se", "3a", 0, 0, 0], ["F", "6c", 0, 0, 0.1389], ["F", "6c", 0, 0, 0.4317]], "relaxed_in": "r²SCAN", "starting_structure": "a calculated one, made by putting other elements into a structure from the Materials Project or the Crystallography Open Database and relaxing it with the learned potential PET-OMat"}, "ground_state": {"method": "r²SCAN", "program": "dft", "energy_above_hull_meV_per_atom": 0, "band_gap_eV": 3.39, "magnetic_order": "none"}, "notes_on_the_results": {"notes": ["With 2% less and more volume (steps of 0.02 in ln V), and the shape and atoms relaxed, the pressure changes by +2.04 and −1.87 GPa, which is a bulk modulus of 97.9 GPa. Each 1% of volume changes a by 0.28% and c by 0.43%.", "The r²SCAN gap changes by +92 meV when squeezed and by −98 meV when stretched, so dE/d ln V is −4.75 eV and dE/dP is 48.5 meV per GPa.", "The gap stays direct, so the least direct gap has nearly the same slope."]}, "run_times": {"this_property": ["r²SCAN relaxation in a fixed cell, 5 runs (7 atoms, 392 k-points): from 12 s (2 steps) to 19 s (4 steps) on 4 vCPUs (AMD EPYC), summing to 74 s.", "r²SCAN single point with band energies, 3 runs (7 atoms, 100 k-points, bands at 39 k-points): 7 to 8 s each on 4 vCPUs (AMD EPYC), summing to 23 s.", "Together these used 6.5 vCPU-minutes."]}}